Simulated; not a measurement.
{"formula": "UAs2O6", "space_group": "C2/m", "property": "relaxed structure and formation energy", "method": {"name": "r²SCAN+rVV10", "program": "dft", "known_error": "On compounds of Pa to Cm in our tests, with or without rVV10, it missed over 50 measured formation enthalpies by 0.07 to 0.08 eV per atom and 147 volumes by 2.2% on average. Its competing phases and elements may have used any of our builds. Put on one zero, their energies agreed within 0.13 meV per atom in nine of ten, but about one magnetic run in fifty ended in another state."}, "notes": ["A learned potential took the relaxation's first steps, and DFT finished it. No distortion of lower symmetry was looked for, except any that an order of spins or orbitals brings, so the crystal may be unstable against one.", "The values with spin–orbit coupling rest on a further run, with no atom moved. All the others leave it out. With Pa to Cm we haven't tested the coupling's effect on the formation energy against measurement, and it can differ much between functionals and between programs.", "The hull is built from a list of measured and predicted phases of these elements, in the same method. Most of those were relaxed by a learned potential and then loosely by DFT, which in a few left the potential's cell as it was.", "In our tests the cohesive energies of Th to Cm missed by up to 1 eV per atom.", "A label such as O1 counts that element's sites, in the structure's order.", "The formation energy is relative to α-U, grey As and O₂ molecules.", "Our list of phases has no other structure of this formula, so none was compared.", "Uranium has no stable isotope, so this crystal is radioactive.", "Where empty 5f levels set the gap, that in r²SCAN+rVV10 can be far narrower than a hybrid functional's, and we haven't tested it against measurement.", "With spin–orbit coupling a gap in r²SCAN+rVV10 is usually too narrow, so it needn't be nearer the real one than the gap without."], "values": {"formation_energy_eV_per_atom": -2.158, "energy_above_hull_meV_per_atom": 23, "cohesive_energy_eV_per_atom": 5.41, "band_gap_eV": 1.78, "gap_is_direct": true, "least_direct_gap_eV": 1.78, "density_g_per_cm3": 6.55, "volume_Å3_per_atom": 13.62, "magnetic_order": "none", "formation_energy_with_spin_orbit_eV_per_atom": -2.169, "band_gap_with_spin_orbit_eV": 1.59, "least_direct_gap_with_spin_orbit_eV": 1.62, "dimensions_of_bonding": 2, "is_polar": false, "nearest_neighbours_Å": {"As–O": 1.76, "U–O": 1.79}, "neighbours": {"U": "8 O (2 at 1.79, 4 at 2.36 and 2 at 2.80 Å, the nearest two 180° apart)", "As": "4 O (1 at 1.76, 1 at 1.85 and 2 at 2.08 Å, the nearest two 102° apart)", "O1": "1 U at 1.79 Å", "O2": "3 As (1 at 1.85 and 2 at 2.08 Å) and 1 U at 2.80 Å", "O3": "1 As at 1.76 Å and 2 U at 2.36 Å"}, "shortest_distances_of_other_pairs_Å": {"U–U": 3.98}, "lowest_mixture_of_other_formulas": [{"formula": "As2O3", "space_group": "P2_1/c", "share_of_atoms": 0.435, "formation_energy_eV_per_atom": -1.299, "structure_is_from": "the Materials Project"}, {"formula": "UO(AsO4)", "space_group": "C2/c", "share_of_atoms": 0.338, "formation_energy_eV_per_atom": -2.451, "structure_is_from": "Alexandria"}, {"formula": "U13O34", "space_group": "Amm2", "share_of_atoms": 0.227, "formation_energy_eV_per_atom": -3.469, "structure_is_from": "the Materials Project"}], "energy_above_that_mixture_meV_per_atom": 23}, "structure": {"cell": {"a": 12.919, "b": 3.976, "c": 4.884, "beta": 102.12}, "sites": [["U", "2a", 0, 0, 0], ["As", "4i", 0.3019, 0, 0.2338], ["O", "4i", 0.0845, 0, 0.3422], ["O", "4i", 0.2047, 0, 0.8958], ["O", "4i", 0.4232, 0, 0.1242]], "relaxed_in": "r²SCAN+rVV10", "before_relaxation": {"source": "a calculated one, made by putting other elements into a structure from the Materials Project or the Crystallography Open Database and relaxing it with the learned potential PET-OMat", "space_group": "C2/m", "cell": {"a": 13.126, "b": 4.032, "c": 5.321, "beta": 103.5}, "sites": [["U", "2a", 0, 0, 0], ["As", "4i", 0.3047, 0, 0.2166], ["O", "4i", 0.0841, 0, 0.3244], ["O", "4i", 0.202, 0, 0.9012], ["O", "4i", 0.4245, 0, 0.1114]]}}, "notes_on_the_results": {"notes": ["Through its 8 O, U shares edges with 2 U and 4 As, and corners with 2 As. Through its 4 O, As shares edges with 2 U and 2 As, and corners with 1 U and 2 As (As–O–As 145°).", "The strongest bonds, judged by their lengths, form layers, and the shortest contact between those is O–O at 2.82 Å.", "No moments survive from a start with parallel spins.", "The band gap is direct, at Γ."]}, "run_times": {"relaxation_and_ground_state": ["The learned potential PET-OMat, first guess at the structure, which DFT may not use (9 atoms): 10 s on 4 vCPUs (AMD EPYC).", "r²SCAN+rVV10 single point, 2 runs (9 atoms): 9 s (72 k-points, spin-polarised) and 9 s (60 k-points) on 4 vCPUs.", "r²SCAN+rVV10 relaxation, 3 runs (9 atoms): from 41 s (100 k-points, 4 steps) to 2.5 min (72 k-points, 17 steps) on 4 vCPUs, summing to 4.0 min.", "r²SCAN+rVV10 single point with band energies, 2 runs (9 atoms, 100 k-points): 8 s (bands at 5 k-points) and 9 s (bands at 137 k-points) on 4 vCPUs (Intel Xeon 6975P-C).", "r²SCAN+rVV10+SOC single point with band energies, 2 runs (9 atoms, 60 k-points): 10 s (bands at 9 k-points) and 29 s (with a search for the band edges over many further k-points) on 4 vCPUs (Intel Xeon).", "Together these used 22 vCPU-minutes."]}}